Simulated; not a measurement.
{"formula": "Ca3Te2S", "space_group": "P-3m1", "property": "effective masses", "method": {"name": "r²SCAN+rVV10 without spin–orbit coupling or phonons, as the bare bands' conductivity masses, averaged over each edge's carriers at 300 K", "program": "The DFT code and BoltzTraP2 26.3.1", "known_error": "In our tests against HSE06 with spin–orbit coupling, r²SCAN's mean masses were 8% off for the electrons of 12 semiconductors and 13% off for the holes of nine, which were mostly too light."}, "notes": ["A carrier's mass is the harmonic mean over directions.", "The distance to the next band is the least at one k-point, among the states within 0.1 eV of the edge.", "Spin–orbit coupling on its heavy atoms can change the masses markedly.", "Spin–orbit coupling splits a degenerate valence top, and can make the holes' density-of-states mass lighter.", "The remaining notes are on the crystal's structure and ground state.", "The gap in r²SCAN+rVV10 is typically 20 to 30% too narrow, by our tests.", "With spin–orbit coupling a gap in r²SCAN+rVV10 is usually too narrow, so it needn't be nearer the real one than the gap without."], "structure": {"cell": {"a": 4.319, "c": 10.655}, "sites": [["Ca", "1a", 0, 0, 0], ["Ca", "2d", "1/3", "2/3", 0.3549], ["Te", "2d", "1/3", "2/3", 0.8229], ["S", "1b", 0, 0, 0.5]], "relaxed_in": "r²SCAN+rVV10", "starting_structure": "a calculated one from the Open Quantum Materials Database"}, "values": {"electron_mass_mₑ": 0.39, "electron_masses_by_direction_mₑ": {"in the ab plane": 0.38, "along c": 0.41}, "electron_density_of_states_mass_mₑ": 1.0, "effective_density_of_conduction_states_at_300_K_per_cm3": 2.5e+19, "conduction_bottom_at": "M", "distance_to_the_next_conduction_band_eV": 1.43, "hole_mass_mₑ": 0.6, "hole_masses_by_direction_mₑ": {"in the ab plane": 0.49, "along c": 1.1}, "hole_density_of_states_mass_mₑ": 0.97, "effective_density_of_valence_states_at_300_K_per_cm3": 2.4e+19, "valence_top_at": "Γ", "distance_to_the_next_valence_band_eV": 0.0}, "ground_state": {"method": "r²SCAN+rVV10", "program": "dft", "energy_above_hull_meV_per_atom": 46, "magnetic_order": "none"}, "notes_on_the_results": {"notes": ["Two bands meet at the valence top, to within 5 meV."]}, "run_times": {"this_property": ["r²SCAN+rVV10 single point with band energies, 2 runs (6 atoms, 81 k-points): 9 s (bands at 50 k-points) and 15 s (bands at 107 k-points) on 4 vCPUs (AMD EPYC).", "r²SCAN+rVV10 single point with band energies, 4 runs (6 atoms, 81 k-points): from 6 s (bands at 182 k-points) to 8 s (bands at 320 k-points) on 16 vCPUs (AMD EPYC), summing to 27 s.", "BoltzTraP2, band interpolation and Boltzmann transport (6 atoms, 4 bands, 548 irreducible k-points): 39 s on 4 vCPUs (AMD EPYC).", "Together these used 11 vCPU-minutes."]}}